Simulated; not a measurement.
{"formula": "Ti2Pt3Cu4", "space_group": "C2/m", "property": "electric field gradients and quadrupole couplings", "method": {"name": "r²SCAN", "program": "dft", "known_error": "These runs use's own PAW data, which differ from the ground state's."}, "notes": ["The gradients are for atoms at rest. Vzz is the tensor's principal value of largest size. A coupling is the size of eQVzz/h, for the isotope's tabulated quadrupole moment Q (Stone, IAEA, INDC(NDS)-0833, 2021). A site's number counts its element's sites in the structure's order.", "Spin–orbit coupling is left out, which can move the gradients at and beside Pt. In our tests it moved some heavy elements' by next to nothing, and Bi's in Bi₂Se₃ by over half.", "At Ti, Cu1 and Cu2, a coarser mesh of k-points may change the gradient by up to a quarter, or by 0.04 × 10²¹ V/m² where it is small."], "structure": {"cell": {"a": 8.668, "b": 3.742, "c": 8.148, "beta": 111.4}, "sites": [["Ti", "4i", 0.3327, 0, 0.772], ["Pt", "2a", 0, 0, 0], ["Pt", "4i", 0.3292, 0, 0.4311], ["Cu", "4i", 0.0064, 0, 0.6736], ["Cu", "4i", 0.3327, 0, 0.1049]], "relaxed_in": "r²SCAN", "starting_structure": "a calculated one from the Alexandria database"}, "values": {"sites": {"Ti": {"Vzz_1e21_V_per_m2": 3.41, "asymmetry": 0.08, "isotope": "49Ti", "quadrupole_coupling_size_MHz": 20.3, "highest_NQR_line_MHz": 4.36}, "Pt1": {"Vzz_1e21_V_per_m2": -21.0, "asymmetry": 0.65, "Vzz_axis": "at 88° to its shortest bond (to Ti)"}, "Pt2": {"Vzz_1e21_V_per_m2": -16.2, "asymmetry": 0.23, "Vzz_axis": "at 89° to its shortest bond (to Ti)"}, "Cu1": {"Vzz_1e21_V_per_m2": -1.45, "asymmetry": 0.62, "isotope": "63Cu", "quadrupole_coupling_size_MHz": 7.69, "highest_NQR_line_MHz": 4.08}, "Cu2": {"Vzz_1e21_V_per_m2": -1.96, "asymmetry": 0.19, "isotope": "63Cu", "quadrupole_coupling_size_MHz": 10.4, "highest_NQR_line_MHz": 5.24}}}, "ground_state": {"method": "r²SCAN", "program": "dft", "energy_above_hull_meV_per_atom": 56, "magnetic_order": "none"}, "notes_on_the_results": {"notes": ["By Löwdin's projections in the DFT code, Pt1's d orbitals hold 9.09 electrons, and dxy + dx²−y² − (dxz + dyz)/2 − dz² is −0.05, with z along the axis of Vzz; Pt2's d orbitals hold 9.01 electrons, and dxy + dx²−y² − (dxz + dyz)/2 − dz² is −0.05, with z along the axis of Vzz. These counts move charge from anions to cations, so they compare only between sites with like neighbours, and to about 0.03 electron. A positive imbalance makes Vzz more positive, but uneven p orbitals, which aren't counted, often outweigh it.", "The gradient at Pt1 and Pt2 is what is left of large parts that cancel.", "We haven't compared a gradient at Pt1 and Pt2 with measurement, so the known error doesn't cover it."]}, "run_times": {"this_property": ["r²SCAN single point with electric field gradients (9 atoms, 3,375 k-points): 77 s on 16 vCPUs (Intel Xeon).", "r²SCAN single point with electric field gradients on a coarser k-mesh as a check (9 atoms, 1,701 k-points): 81 s on 4 vCPUs (Intel Xeon).", "r²SCAN single point (9 atoms, 800 k-points): 26 s on 16 vCPUs (AMD EPYC).", "Together these used 33 vCPU-minutes."]}}